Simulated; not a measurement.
{"formula": "La4CuO7", "space_group": "C2/m", "property": "infrared spectrum", "method": {"name": "r²SCAN, from the harmonic vibrations at Γ and the Born charges, with those charges from Berry phases, and with the electronic permittivity in HSE06", "program": "dft", "known_error": "In our tests of r²SCAN on 200 measured infrared and Raman lines of 41 crystals, half of the frequencies were within 1.6% and nine in ten within 7%, soft ones worst, but no intensity was compared with a measurement; none of those tests was on a magnet."}, "notes": ["In our tests HSE06's electronic permittivity was 5% below the measured one in MnO, and 7 to 25% below PBEsol+U's in four oxides.", "By symmetry, the optical modes are 10Ag + 5Bg, seen in Raman spectra alone; and 6Au + 12Bu, seen in infrared spectra alone.", "The magnetic order has less symmetry than the atoms, and the modes are averaged over its domains, so any splitting that it causes is left out.", "The lines are at their harmonic, transverse frequencies. Stability away from Γ wasn't calculated. Intensities are areas, averaged over directions and for a mole of the formula as it's written. A relative one has the largest as 100, and is null where symmetry forbids the line. Brackets give the direction of the field that is absorbed. Only the main shares of the kinetic energy are given. A line with no motion named may still stretch bonds.", "The remaining notes are on the crystal's structure and ground state.", "r²SCAN can choose the wrong magnetic order, or give one to a crystal that really has none."], "caution": "The crystal's structure or ground state is in some doubt; see the notes after the results.", "structure": {"cell": {"a": 13.371, "b": 4.047, "c": 9.22, "beta": 133.11}, "sites": [["La", "4i", 0.2551, 0, 0.8481], ["La", "4i", 0.4176, 0, 0.6185], ["Cu", "2a", 0, 0, 0], ["O", "2b", 0, 0.5, 0], ["O", "4i", 0.0823, 0, 0.8941], ["O", "4i", 0.2046, 0, 0.5559], ["O", "4i", 0.3669, 0, 0.2988]], "relaxed_in": "r²SCAN", "starting_structure": "a calculated one, made by putting other elements into a structure from the Materials Project or the Crystallography Open Database and relaxing it with the learned potential PET-OMat"}, "values": {"infrared_active_lines": 18, "strongest_line_cm-1": 277, "its_intensity_km_per_mol": 2727, "total_intensity_km_per_mol": 10539, "highest_polar_longitudinal_frequency_cm-1": 605, "lines": [{"frequency_cm-1": 82, "symmetry": "Ag", "relative_intensity": null, "raman_active": true, "kinetic_energy": "La 96%"}, {"frequency_cm-1": 101, "symmetry": "Bg", "relative_intensity": null, "raman_active": true, "kinetic_energy": "La 97%"}, {"frequency_cm-1": 101, "symmetry": "Au (∥ b)", "relative_intensity": 2, "raman_active": false, "kinetic_energy": "La 82%"}, {"frequency_cm-1": 108, "symmetry": "Bu (⊥ b)", "relative_intensity": 21, "raman_active": false, "kinetic_energy": "Cu 48%, O 30%, La 22%"}, {"frequency_cm-1": 119, "symmetry": "Bg", "relative_intensity": null, "raman_active": true, "kinetic_energy": "La 98%"}, {"frequency_cm-1": 124, "symmetry": "Ag", "relative_intensity": null, "raman_active": true, "kinetic_energy": "La 93%"}, {"frequency_cm-1": 129, "symmetry": "Bu (⊥ b)", "relative_intensity": 2, "raman_active": false, "kinetic_energy": "La 79%"}, {"frequency_cm-1": 142, "symmetry": "Au (∥ b)", "relative_intensity": 12, "raman_active": false, "kinetic_energy": "Cu 44%, La 33%, O 23%"}, {"frequency_cm-1": 161, "symmetry": "Ag", "relative_intensity": null, "raman_active": true, "kinetic_energy": "La 82%, O 18%"}, {"frequency_cm-1": 170, "symmetry": "Bu (⊥ b)", "relative_intensity": 8, "raman_active": false, "kinetic_energy": "La 42%, Cu 40%, O 17%"}, {"frequency_cm-1": 185, "symmetry": "Ag", "relative_intensity": null, "raman_active": true, "kinetic_energy": "La 84%, O 16%"}, {"frequency_cm-1": 189, "symmetry": "Bu (⊥ b)", "relative_intensity": 6, "raman_active": false, "kinetic_energy": "La 70%, Cu 21%"}, {"frequency_cm-1": 222, "symmetry": "Ag", "relative_intensity": null, "raman_active": true, "kinetic_energy": "O 82%, La 18%"}, {"frequency_cm-1": 225, "symmetry": "Bu (⊥ b)", "relative_intensity": 24, "raman_active": false, "kinetic_energy": "O 86%"}, {"frequency_cm-1": 255, "symmetry": "Bu (⊥ b)", "relative_intensity": 55, "raman_active": false, "kinetic_energy": "O 90%"}, {"frequency_cm-1": 271, "symmetry": "Bu (⊥ b)", "relative_intensity": 38, "raman_active": false, "kinetic_energy": "O 70%, Cu 20%"}, {"frequency_cm-1": 277, "symmetry": "Au (∥ b)", "relative_intensity": 100, "raman_active": false, "kinetic_energy": "O 71%, Cu 26%"}, {"frequency_cm-1": 279, "symmetry": "Bg", "relative_intensity": null, "raman_active": true, "kinetic_energy": "O 100%"}, {"frequency_cm-1": 298, "symmetry": "Ag", "relative_intensity": null, "raman_active": true, "kinetic_energy": "O 83%, La 17%"}, {"frequency_cm-1": 322, "symmetry": "Au (∥ b)", "relative_intensity": 14, "raman_active": false, "kinetic_energy": "O 88%"}, {"frequency_cm-1": 326, "symmetry": "Ag", "relative_intensity": null, "raman_active": true, "kinetic_energy": "O 97%"}, {"frequency_cm-1": 336, "symmetry": "Bg", "relative_intensity": null, "raman_active": true, "kinetic_energy": "O 96%"}, {"frequency_cm-1": 337, "symmetry": "Bu (⊥ b)", "relative_intensity": 23, "raman_active": false, "kinetic_energy": "O 96%"}, {"frequency_cm-1": 374, "symmetry": "Bu (⊥ b)", "relative_intensity": 17, "raman_active": false, "kinetic_energy": "O 90%"}, {"frequency_cm-1": 387, "symmetry": "Au (∥ b)", "relative_intensity": 3, "raman_active": false, "kinetic_energy": "O 98%"}, {"frequency_cm-1": 408, "symmetry": "Bg", "relative_intensity": null, "raman_active": true, "kinetic_energy": "O 99%"}, {"frequency_cm-1": 419, "symmetry": "Ag", "relative_intensity": null, "raman_active": true, "kinetic_energy": "O 98%"}, {"frequency_cm-1": 440, "symmetry": "Au (∥ b)", "relative_intensity": 16, "raman_active": false, "kinetic_energy": "O 96%", "motion": "stretches Cu–O"}, {"frequency_cm-1": 443, "symmetry": "Bu (⊥ b)", "relative_intensity": 27, "raman_active": false, "kinetic_energy": "O 93%"}, {"frequency_cm-1": 469, "symmetry": "Bu (⊥ b)", "relative_intensity": 7, "raman_active": false, "kinetic_energy": "O 97%"}, {"frequency_cm-1": 490, "symmetry": "Ag", "relative_intensity": null, "raman_active": true, "kinetic_energy": "O 99%", "motion": "stretches Cu–O"}, {"frequency_cm-1": 524, "symmetry": "Bu (⊥ b)", "relative_intensity": 11, "raman_active": false, "kinetic_energy": "O 82%, Cu 17%", "motion": "stretches Cu–O"}, {"frequency_cm-1": 525, "symmetry": "Ag", "relative_intensity": null, "raman_active": true, "kinetic_energy": "O 96%"}]}, "ground_state": {"method": "r²SCAN", "program": "dft", "energy_above_hull_meV_per_atom": 0, "magnetic_order": "antiferromagnetic"}, "notes_on_the_results": {"notes": ["The Born charges, as means over directions and each element's atoms, are 4.16 for La, 1.61 for Cu and −2.61 for O.", "The remaining notes are on the crystal's structure and ground state.", "Without a U, the gap in r²SCAN of a compound with moments on an open d shell can be several times too narrow."]}, "run_times": {"this_property": ["r²SCAN finite-difference Γ-point phonons with their ground state (24 atoms, 75 k-points, spin-polarised): 67 min on 16 vCPUs (AMD EPYC).", "r²SCAN single point with Berry-phase polarisation, 37 runs (24 atoms, 180 k-points, spin-polarised): 4.1 to 8.1 min each on 16 vCPUs (AMD EPYC), summing to 4.0 h.", "HSE06 single point (24 atoms, 36 k-points, spin-polarised): 33 min on 16 vCPUs (Intel Xeon).", "HSE06 DFPT permittivity and Born charges with their ground state (24 atoms, 36 k-points, spin-polarised): 39 min on 32 vCPUs (AMD EPYC).", "Together these used 111 vCPU-hours."]}}